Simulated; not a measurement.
{"fragment": "CH3CH2O", "formula": "C2H5O", "covered_by": "PhEt*, 3 in the cell, or 1.7 a nm²", "abbreviations": {"PhEt": "ethylbenzene, C8H10"}, "face": "Mo(110)", "about": "Part of a network of reactions for the thermal atomic layer deposition of Mo on itself. The slab was cut from the crystal at rev-vdW-DF2's lattice (a = 3.149 Å), and is 6.7 Å thick, with its lowest 50% of atoms held. In rev-vdW-DF2's tests of this slab with Cl, CO and an adatom, a finer k-mesh than the energies' moved an energy of adsorption by up to 0.03 eV (1.5%), a wider cell (where the site was the same) by 0.02 eV (0.8%), and more held layers by 0.02 eV (0.9%), where the percentages are of those energies' mean size. ", "method": "Plane-wave PAW DFT in our DFT code. rev-vdW-DF2 made the structures and vibrations, from starts that learned potentials proposed, and r²SCAN+rVV10, optB88-vdW and RPBE are single points on those structures. optB88-vdW is close kin to rev-vdW-DF2, so their agreement shows little. RPBE has no dispersion, so it binds large fragments too weakly, to the slab and to each other. A star marks what is adsorbed. Energies are electronic, with no zero-point energy unless they say so. PET-MAD ran with D3 dispersion. The slab is Mo100, with its lowest 50 atoms held, in a cell of 1.75 nm² by 25 Å, with a dipole correction. Its k-mesh is 2×2 shifted for structures and 3×3 for energies, which are extrapolated from a Gaussian smearing of 0.2 eV. Each energy had a search for lower electronic states. rev-vdW-DF2's also tested for a magnet, and the other methods have spin only where it found one. In a bond or a structure the slab's atoms are marked (s) and the layer's (l), and z is from the slab's highest atom under the layer alone. Atoms count as bonded within 1.22 times the sum of their covalent radii plus 0.1 Å, and hollows of different stacking aren't told apart. Wavenumbers are with the slab held still, so by the reduced mass the stretch of a bond to one of its atoms is too low, by up to about half where that atom is much the lighter. The layer is held still too, so the stretch of a heavy atom's bond to one of its light atoms can be several times too low. The layer's copies are spectators, and whatever the equation names is added to them. Every structure has that same count, which stay whole on the slab but are arranged anew, and its energy is taken against the layer alone, as its own search arranged it, which needn't be the lowest way. What is added can squeeze the spectators into the rest of a small cell, which can cost more than on a wide face at this coverage. Only a metal atom that is added, bare or in a complex, may bond to spectators, and not if one of its ligands is their like. Any other bond to one counts as another species, and so as another step. Whether such a layer would form, or last at a process's temperature, isn't tested here.", "the_layer_alone_in_rev-vdW-DF2": {"copies_by_their_bonds": {"C to 1 Mo (×3); C to 2 Mo (×2); C to 3 Mo": 3}}, "known_errors": ["Against 9 binding energies of H, O and small molecules on Ru, Rh and Ir, derived from measurements, the mean absolute error was 0.33 eV (29% of the mean size) in rev-vdW-DF2, 0.49 (43%) in r²SCAN+rVV10, 0.33 (29%) in optB88-vdW and 0.29 (25%) in RPBE. In rev-vdW-DF2, all of them were too strong. RPBE's error is mostly that of NH₃ and two alkanes, which it binds too weakly or not at all. In rev-vdW-DF2, 7 differences between them of over 0.2 eV (0.61 on average) were 25% off, and 100% had the right sign. So rev-vdW-DF2 missed our pass mark (0.2 eV and 25%, with differences under 50% off and 85% right in sign). Trends between faces are barely tested. No measured case had a halogen, a precursor or a large ligand, or was on Mo or a compound.", "That check is of clean faces. Among spectators only two values were checked, water's binding among O on Ru and CO's barrier to burning among O on Rh (with 0.44 of a layer, against the measured 0.5), and the mean absolute error was 0.18 eV (20% of the mean size) in rev-vdW-DF2, 0.33 (37%) in r²SCAN+rVV10, 0.18 (21%) in optB88-vdW and 0.27 (30%) in RPBE. These are too few for a pass.", "A lower arrangement may exist. A fragment that is no step's reactant has seldom had such a start.", "Of 161 random states and tops on covered faces, a search twice as long from another seed found one lower by over 0.1 eV for 29 (18%), by 1.12 eV at most, and only a higher one for 25. It found one for 1 of the 2 that had none.", "In 14 random cases with no spin in the narrower cells, VASP's r²SCAN+rVV10 gave the saddles' heights over their two ends within 0.008 eV of this program's on average (1.0% of their mean size), and 0.04 eV at worst."], "search": "The learned potential PET-MAD relaxed 73 starts, and then 32 changes to the lowest. Another learned potential relaxed the lowest again. DFT relaxed 4 of the proposed structures.", "reaction": "2 CH4(g) + H2O(g) → CH3CH2O* + 2.5 H2(g)", "its_energy_eV": {"covered": {"rev-vdW-DF2": 0.04, "r²SCAN+rVV10": 0.11, "optB88-vdW": -0.12, "RPBE": 1.32, "range": "1.44 eV, 362% of their mean size (0.23 eV without RPBE)", "signs": "differ"}, "clean": {"rev-vdW-DF2": -0.16, "r²SCAN+rVV10": -0.14, "optB88-vdW": -0.27, "RPBE": 0.97}}, "rise_from_the_clean_face_eV": {"rev-vdW-DF2": 0.19, "r²SCAN+rVV10": 0.25, "optB88-vdW": 0.15, "RPBE": 0.36, "range": "0.21 eV, 88% of their mean size (0.10 eV without RPBE)", "signs": "agree"}, "in_rev-vdW-DF2": {"bonded": "O to 3 Mo", "bonded_on_the_clean_face": "O to 3 Mo", "bonds_to_the_slab_Å": {"O8–Mo(s)": [2.14, 2.23, 2.23]}, "own_bonds_Å": {"C1–H2": 1.1, "C1–H3": 1.1, "C1–H4": 1.1, "C1–C5": 1.51, "C5–H6": 1.1, "C5–H7": 1.1, "C5–O8": 1.45}, "bader_charge_e": -0.66, "bader_charges_e": {"C1": 0.01, "H2": 0.0, "H3": -0.01, "H4": 0.01, "C5": 0.46, "H6": 0.01, "H7": 0.0, "O8": -1.15}, "work_function_eV": {"the_layer_alone": 3.58, "with_it": 3.45}, "wavenumbers_cm-1": "63 83 103 190 221 285 343 472 783 849 996 1072 1126 1250 1328 1351 1415 1426 1444 2906 2923 2947 2994 3004", "to_the_nearest_spectators_Å": ["H6–H(l) 2.39", "H3–H(l) 2.53", "H7–H(l) 3.20"], "structure_Å": "C1 0.00 0.00 3.36; H2 -0.05 -0.07 4.45; H3 0.86 -0.58 2.99; H4 0.16 1.05 3.08; C5 -1.29 -0.53 2.75; H6 -2.16 0.05 3.10; H7 -1.45 -1.59 3.01; O8 -1.28 -0.44 1.31; Mo(s) -0.95 1.27 -0.08; Mo(s) 0.02 -1.33 -0.14; Mo(s) -2.77 -1.24 -0.14; H(l) -4.26 1.02 2.52; H(l) 2.46 -2.48 2.53; H(l) -2.75 -4.44 2.39"}, "notes": ["Some of the clean face's values are from a cell of another width."], "run_times": ["a search for a fragment's layers with the learned potential PET-MAD (226 atoms): 3,383 s on 16 vCPUs (AMD EPYC).", "anneals by molecular dynamics, and relaxations with a learned potential, and not DFT (154 atoms): 136 s on one shared H100.", "relaxations with a learned potential, and not DFT, 2 runs (154 to 162 atoms): 2 to 3 s each on one shared H100.", "rev-vdW-DF2 relaxation of a slab in our DFT code, 9 runs (154 to 162 atoms): 256 to 756 s each on 16 vCPUs (AMD EPYC, Intel Xeon).", "a run of our DFT code that needed more memory, 2 runs (154 to 162 atoms): 186 to 289 s each on 16 vCPUs (AMD EPYC).", "rev-vdW-DF2 single point on a slab in our DFT code, with a search for lower electronic states, 2 runs (154 to 162 atoms): 246 to 259 s each on 32 vCPUs (AMD EPYC).", "a search for a fragment's poses with the learned potential PET-MAD (108 atoms): 529 s on 16 vCPUs (AMD EPYC).", "a search for a fragment's poses among spectators with the learned potential PET-MAD (162 atoms): 1,299 s on 16 vCPUs (Intel Xeon).", "rev-vdW-DF2 single point on a slab in our DFT code, with a search for lower electronic states, 2 runs (154 atoms): 61 to 548 s each on 16 vCPUs (AMD EPYC).", "r²SCAN+rVV10 single point on a slab in our DFT code, with a search for lower electronic states, 2 runs (154 to 162 atoms): 332 to 461 s each on 16 vCPUs (AMD EPYC).", "optB88-vdW single point on a slab in our DFT code, with a search for lower electronic states, 2 runs (154 to 162 atoms): 117 to 166 s each on 16 vCPUs (AMD EPYC, Intel Xeon).", "RPBE single point on a slab in our DFT code, with a search for lower electronic states, 2 runs (154 to 162 atoms): 88 to 202 s each on 16 vCPUs (AMD EPYC, Intel Xeon).", "rev-vdW-DF2 force constants of an adsorbate by finite differences in our DFT code, 2 runs (162 atoms): 983 to 1,582 s each on 16 vCPUs (AMD EPYC)."]}